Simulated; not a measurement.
{"material": "P-3m1 Sb₂Te(0001) on R-3m Bi₃Se₄(0001)", "family": "joints between two conductors", "design": {"substrate": "Bi3Se4", "film": "Sb2Te", "fit": 1}, "method": "One abrupt interface between two stoichiometric slabs in vacuum, at 0 K, with the film strained to the substrate. Indices are on the axes of each space group's standard setting. Each crystal was relaxed beforehand in r²SCAN+rVV10 in VASP. The learned potential PET-MAD ranked its faces and endings, and with D3 chose the arrangement, and but for magnetic metals and some other magnets set the film's thinning and inner displacements and each slab's far face, which DFT holds as they are. r²SCAN+rVV10 in our DFT code (PAW, 480 eV, dipole correction) relaxed up to 6 Å on each side of the interface, and the same atoms of each slab alone, for up to three pairs of endings. The values are those of the pair with the highest work of separation less the cost of its two cuts, which is the potential's less what the bare slabs gain in DFT.", "check_against_measurements": {"summary": "The works were compared with published values for 30 pairs. The 6 pairs of solid elements, whose values rest on estimated surface energies, were 0.27 J/m² off (root mean square), but the 24 of a metal on a carbide, nitride or boride, mostly measured as liquid drops and then raised by 28% (the median by which the solid metals' calculated surface energies exceed their liquids' measured surface tensions), were 1.3 J/m² too high on average, and their differences hardly beat predicting none (1.15 against 1.26 J/m²). The work functions of 41 faces, nearly all of elements, were 0.31 eV off, and 0.11 eV too low on average. Works between other compounds, and the distance, are unchecked. About a fifth of the library was added after this comparison: most of its magnets, ordered alloys and semimetals, every crystal of over 24 atoms, and those with Pr, Nd or a noble gas.", "properties": {"work of separation": {"bar": "missed, with an error in a change of 1.18 J/m², against a bar of 0.45 and 1.44 for predicting no change", "least_change_taken_as_resolved": "1.45 J/m²"}, "contact potential": {"bar": "missed, with an error in a change of 0.41 eV, against a bar of 0.30 and 0.82 for predicting no change", "least_change_taken_as_resolved": "0.45 eV"}}}, "warnings": ["Nothing tests how far the two crystals would react in time, or whether this interface could be grown. Other faces, endings or oxygen contents can give very different values."], "caution": "Some of these results are doubtful; see the notes after them.", "substrate": {"formula": "Bi3Se4", "space_group": "R-3m", "lattice_lengths_A": [4.327, 4.327, 37.874], "face": "(0001)", "cells_in_the_ending": 1, "outer_planes_before_relaxing": "Se, Bi at 1.4 Å", "on_the_relaxed_bare_face": "each element's outermost atom lies at a depth of 0.0 Å for Se and 1.4 Å for Bi", "bare_work_function_eV": 4.74}, "film": {"formula": "Sb2Te", "space_group": "P-3m1", "lattice_lengths_A": [4.316, 4.316, 17.768], "face": "(0001)", "cells_in_the_ending": 1, "outer_planes_before_relaxing": "Sb, Sb at 1.5 Å", "on_the_relaxed_bare_face": "each element's outermost atom lies at a depth of 0.0 Å for Sb and 7.9 Å for Te", "note": "The lattice lengths are the unstrained crystal's, and the bare levels the strained film's.", "bare_work_function_eV": 4.37}, "fit": "1 cell of Sb₂Te(0001) on 1 of Bi₃Se₄(0001), with [1-210] along [1-210], in 16.2 Å² and 16 atoms; the film is strained by +0.3% and +0.3% in the plane and −0.2% along its normal", "values": {"work_of_separation_J_per_m2": 0.4, "shortest_distance_across_A": 3.48, "contact_potential_eV": -0.38}, "standard_errors": {"contact_potential_eV": 0.06}, "definitions": {"work_of_separation_J_per_m2": "The energy to part the interface into two relaxed slabs, with the film still strained.", "shortest_distance_across_A": "The shortest distance between an atom of the substrate and one of the film.", "contact_potential_eV": "The film's work function less the substrate's, on the bare faces that join.", "standard_errors": "Rough allowances for tied endings, a field in a slab, charge in r²SCAN's bands or a semimetal's gap on the k-mesh. They aren't statistical, and leave out the method's own error."}, "search": ["the learned potential PET-MAD, with D3's dispersion, relaxed 32 placings of 2 pairs of endings, and has a work of separation of 0.42 J/m² for this one", "Bi₃Se₄ ends, before relaxing and in one cell of its face, in Se, Bi at 1.4 Å", "Sb₂Te ends, before relaxing and in one cell of its face, in Sb, Sb at 1.5 Å"], "other_endings": ["in the same DFT with Sb₂Te ending in Te, Sb at 1.7 Å, which ranks 0.08 J/m² behind: contact potential −0.30 eV and work of separation 0.32 J/m², with a bare work function of 4.44 eV for Sb₂Te and Te–Se nearest across (its joined cell's furthest atom, of Se, moved 0.07 Å)"], "bonding": "shortest distance across 3.48 Å (Sb–Se, the film's atom first); contacts within 1.17 times their covalent radii and 0.7 Å of both atoms' shortest: none", "structure": {"cell_A": [[4.327, 0.0, 0.0], [-2.164, 3.747, 0.0], [0.0, 0.0, 40.96]], "symbols": "Se Bi Se Bi Se Bi Se Te Sb Te Sb Te Sb Sb Sb Sb", "substrate_atoms": 7, "positions_from_the_learned_potential_A": [[4.33, 0.0, 6.73], [0.0, 2.5, 8.12], [2.16, 1.25, 10.11], [0.0, 0.0, 11.74], [0.0, 2.49, 13.37], [2.16, 1.24, 15.32], [2.16, 3.74, 16.74], [2.16, 3.74, 34.23], [2.16, 1.25, 32.56], [0.0, 2.49, 30.6], [2.17, 3.74, 28.69], [2.17, 1.24, 27.0], [0.0, 2.49, 24.45], [2.16, 3.73, 22.95], [2.17, 1.24, 20.67], [0.01, 2.49, 19.16]], "relaxed_positions_A": [[4.33, 0.0, 6.73], [0.0, 2.5, 8.12], [2.16, 1.25, 10.11], [0.0, 0.0, 11.74], [0.05, 2.47, 13.35], [2.13, 1.26, 15.28], [2.21, 3.72, 16.68], [2.23, 3.7, 34.3], [2.23, 1.21, 32.63], [0.07, 2.45, 30.67], [2.24, 3.7, 28.76], [2.24, 1.2, 27.07], [0.07, 2.45, 24.53], [2.23, 3.7, 23.01], [2.18, 1.24, 20.65], [0.01, 2.49, 19.14]], "largest_force_eV_per_A": 0.016}, "notes_on_the_results": {"warnings": ["Sb₂Te has few states at its Fermi level, which its faces, strain or doping can therefore move, and it's calculated without spin–orbit coupling. On this k-mesh its slab shows a gap of 0.12 eV, within which that level is unsure, and the standard errors allow half of it."]}, "run_times": ["structure search with the learned potential PET-MAD and D3 (16 atoms): 87 s on 16 vCPUs (AMD EPYC).", "r²SCAN+rVV10 relaxation of a slab in our DFT code, 5 runs (7 to 16 atoms): 15 to 73 s each on 16 vCPUs (AMD EPYC, Intel Xeon).", "r²SCAN+rVV10 single point of a slab in our DFT code, 5 runs (7 to 16 atoms): 17 to 105 s each on 16 vCPUs (AMD EPYC)."]}